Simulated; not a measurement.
{"defect": "a vacancy of O", "place": "3.0 Å into the amorphous SiO₂ from interface 1, β-Ga₂O₃(-201) under amorphous SiO₂", "stack": "amorphous SiO₂ on β-Ga₂O₃(-201)", "series": ["the O vacancy in a stack of amorphous SiO₂ on β-Ga₂O₃(-201), by its depth at interface 1, β-Ga₂O₃(-201) under amorphous SiO₂"], "model": "The clean cell has 249 atoms and is 10.6 × 10.6 Å in the plane. It repeats 14 Å of β-Ga₂O₃ and 13 Å of amorphous SiO₂, with no vacuum. The periodic stack has 14 Å of β-Ga₂O₃(-201), at its own lattice, and 13 Å of amorphous SiO₂, with two abrupt interfaces and no hydrogen. The glass was melted and quenched between the crystal's faces, with springs to keep the crystal whole, on the learned potential NEP89, and then annealed on the learned potential PET-MAD, while a restraint kept the layers from polarising along the normal. This one was chosen from 8 that r²SCAN relaxed, by their energies, gaps, built-in fields and odd coordinations. r²SCAN aged it by keeping whichever of 210 local disturbances lowered it, and relaxed its atoms and its period. In r²SCAN its highest filled orbital is a tail state, mostly on one O atom. It is one model of many possible local structures. In HSE06 the clean stack has filled states on O up to 0.4 eV over the crystal's valence edge, which can take a hole from a defect.", "method": "Plane-wave PAW DFT in our DFT code, with waves that fade out about a cutoff of 510 eV and end at 561, the one k-point (¼, ¼, ¼) and 0.01 eV of Gaussian smearing. The meta-GGA r²SCAN and the screened hybrid HSE06 each relaxed all the atoms, at a fixed lattice. The learned potential PET-MAD, which knows no charge, relaxed 48 starts near this site and proposed 16 forms. Rough neutral single points, and then the relaxed states' orbitals, suggested which charges could be stable with the Fermi level between about -0.8 and 5.8 eV on HSE06's scale below. No charge past ±4 was tried, nor past ±2 in a cell that differs from the clean one only by an O atom or an added H. r²SCAN relaxed the likeliest forms, and some that were built by rule, with the charge +2, +1 or 0. In each charge that it held, it also relaxed any new form among the lowest two that another learned potential found from those forms and 32 or more distortions. That search had two rounds, whose starts and forms are counted together, repeats included. The second had more and other distortions, and handed up to twice as many forms to r²SCAN. In the end each charge's Gaussian was moved across the layers from the defect's centre, by its fitted dipole over that charge and by 4 Å at most. The dipole was fitted again there, and that correction is the one used unless it gave a lower energy. The forms were then ranked again. HSE06 relaxed the lowest of them and further starts, with the charge +2, +1 or 0. Each charge's lowest state was then solved again, in every functional, with a free spin and a search for lower electronic states. A charge counts only if it stays at the defect. Its periodic images are removed by this study's own solution of Komsa and Pasquarello's model, with a Gaussian charge and a fitted dipole between layers of calculated permittivity, lined up at the far atoms. As a check, HSE06 relaxed each state again in a cell of twice the area, without that search. A layer's band edges are calculated apart, in the same functional on a k-mesh, and lined up by the potential at its inner atoms. They are the bulk material's, and lack a thin layer's confinement, though a monolayer's are those of the lone sheet. A crystal's have r²SCAN's shift from spin–orbit coupling, which nothing else has, and a glass's lie in the tails of its bands. No energy has vibrations or temperature.", "known_errors": "Against 10 measured levels of dangling bonds at Si and SiC under SiO₂, HSE06 was 0.58 eV off on average (28% of the gap). That failed our check, as it did no better between like cases than predicting no change. On Si its +1/0 levels were on average 0.31 eV too low (28%), and its 0/−1 levels 0.13 eV too high (12%). On SiC those of a C adatom over a second-layer C, which may not be the measured centre, were 2.01 eV too high (62%). Against 46 measured levels of main-group defects in bulk crystals, placed in the middle of such stacks' channels, HSE06 gave a value for 43, and was 0.13 eV off on average (7% of the gap). That missed our marks, but beat predicting no change between like cases. Against 24 measured levels of transition metals placed likewise, HSE06 was 0.18 eV off on average (13% of the gap). That passed our check. Against 9 measured levels in insulators, which are less surely assigned, HSE06 gave a value for 7, and was 0.54 eV off on average (8% of the insulator's calculated gap), mostly too low. That missed our marks, but beat predicting no change between like cases. Against 36 measured valence offsets at insulators, HSE06 was 0.73 eV off on average (36% of their size), mostly too low. That missed our marks, but beat predicting no change between like cases. HSE06's isotropic hyperfine couplings were a median of 22% from 9 measured ones. That missed our marks, but beat predicting no change between like cases. This stack's HSE06 barrier for holes from β-Ga₂O₃ into amorphous SiO₂, as a mean over its interfaces, is 0.39 eV (39%) under the median of 3 laboratories' measurements, which span 0.8 eV. A 4×4 k-mesh moved r²SCAN's formation energies of seven defects by up to 0.03 eV (about 1%) in a stack on Si that is 12 Å wide, and a Si vacancy's by 0.18 eV (about 5%) in one of 11 Å. The search for forms had one round unless the method says two, and it can miss a lower one, above all in a glass. After one round, a harder search put some charge over 0.1 eV lower in r²SCAN in 18 of 70 random defects, by 0.55 eV on average (19% of those formation energies) and up to 1.3. After two, a third round did so in 8 of 50 others, by 0.47 eV on average (23% of those formation energies) and up to 1.0. A state with fewer than two unpaired electrons had our DFT code's light search for lower electronic states, and its standard one lowered none of 180 such states. In 139 defects, VASP's r²SCAN levels on the same structures differed by 0.02 eV on average (0.8% of the first layer's HSE06 gap).", "notes": ["In charge +2 the atoms ended in different forms in HSE06 and r²SCAN, so part of their difference is one of structure.", "The defect may have further levels in its own layer's wider gap, since a charge whose orbital lies in the bands of β-Ga₂O₃ can't be kept on it here."], "conventions": "Edges, levels and orbitals count from each functional's own valence edge of β-Ga₂O₃, where that layer comes nearest to the defect. A formation energy has the Fermi level there, and exchanges atoms with O₂ molecules. Atoms keep their numbers in the clean stack. The near atoms' places count from the defect's centre, with z across the layers. Each is at its periodic image nearest that, so a bond may cross the cell's edge. An IAO charge is an atom's charge in our DFT code's intrinsic atomic orbitals. A distortion includes any shift of whole layers against each other, which so small a cell can exaggerate.", "the_site_in_the_clean_stack_in_HSE06": {"atoms": [{"atom": "O198", "bonds_angstrom": ["Si 1.608", "Si 1.635"], "bond_angles_degrees": [124.2], "iao_charge": -0.92}], "distances_between_its_neighbours_angstrom": [2.87]}, "band_edges_eV": {"HSE06": {"β-Ga₂O₃": {"valence": 0.0, "conduction": 4.19}, "amorphous SiO₂": {"valence": -0.77, "conduction": 6.7}}, "HISS": {"β-Ga₂O₃": {"valence": 0.0, "conduction": 5.35}, "amorphous SiO₂": {"valence": -0.81, "conduction": 7.74}}, "TASK": {"β-Ga₂O₃": {"valence": 0.0, "conduction": 4.22}, "amorphous SiO₂": {"valence": -0.86, "conduction": 7.63}}, "r²SCAN": {"β-Ga₂O₃": {"valence": 0.0, "conduction": 3.02}, "amorphous SiO₂": {"valence": -0.77, "conduction": 5.59}}, "G₀W₀ from HSE06, in the bulk crystal, on HSE06's scale, with no like correction to the defect's levels": {"known_error": "G₀W₀'s edges aren't shown to be better than the hybrids'. It has no vertex terms or vibrations, its gap of Si is 1.41 eV, or 26% over the 1.12 measured at room temperature, and a start from r²SCAN made seven crystals' gaps 6 to 15% narrower.", "β-Ga₂O₃": {"valence": -1.09, "conduction": 4.38}}}, "lowest held charges as the Fermi level rises through the gap of β-Ga₂O₃": {"HSE06": ["+2", "0"], "HISS": ["+2", "0"], "TASK": ["+2", "0"], "r²SCAN": ["+2", "0"]}, "charge_transition_levels": [{"charges": "+2/+1", "eV": {"HSE06": 4.13, "HISS": 4.74, "TASK": 3.52, "r²SCAN": 3.18}, "against β-Ga₂O₃": {"in the gap": ["HSE06", "HISS", "TASK"], "over the conduction edge": ["r²SCAN"]}, "in_HSE06": {"both_charges_can_be_the_lowest": false, "mass_weighted_distortion_angstrom_root_u": 18.5, "note": "The two charges differ in their bonds, so the distortion and any relaxation energy include that rebonding, which may have a barrier.", "from the edges of β-Ga₂O₃, eV": {"over_valence": 4.13, "under_conduction": 0.06}, "from the edges of amorphous SiO₂, eV": {"over_valence": 4.9, "under_conduction": 2.57}, "eV in a cell of twice the area": 4.0}}, {"charges": "+2/0", "eV": {"HSE06": 2.83, "HISS": 3.47, "TASK": 2.23, "r²SCAN": 1.99}, "against β-Ga₂O₃": {"in the gap": ["HSE06", "HISS", "TASK", "r²SCAN"]}, "in_HSE06": {"both_charges_can_be_the_lowest": true, "mass_weighted_distortion_angstrom_root_u": 19.4, "note": "The two charges differ in their bonds, so the distortion and any relaxation energy include that rebonding, which may have a barrier.", "from the edges of β-Ga₂O₃, eV": {"over_valence": 2.83, "under_conduction": 1.37}, "from the edges of amorphous SiO₂, eV": {"over_valence": 3.6, "under_conduction": 3.87}, "eV in a cell of twice the area": 2.75}}, {"charges": "+1/0", "eV": {"HSE06": 1.52, "HISS": 2.19, "TASK": 0.94, "r²SCAN": 0.8}, "against β-Ga₂O₃": {"in the gap": ["HSE06", "HISS", "TASK", "r²SCAN"]}, "in_HSE06": {"both_charges_can_be_the_lowest": false, "mass_weighted_distortion_angstrom_root_u": 2.9, "note": "The two charges differ in their bonds, so the distortion and any relaxation energy include that rebonding, which may have a barrier.", "from the edges of β-Ga₂O₃, eV": {"over_valence": 1.52, "under_conduction": 2.67}, "from the edges of amorphous SiO₂, eV": {"over_valence": 2.29, "under_conduction": 5.18}, "at the fixed atoms of charge +1": {"vertical_level_eV": 3.71, "relaxation_energy_eV": 2.19}, "eV in a cell of twice the area": 1.51}}], "U = E(q+1) + E(q−1) − 2E(q), in eV, by q": {"+1": {"HSE06": -2.61, "HISS": -2.54, "TASK": -2.57, "r²SCAN": -2.38}}, "charge_states": [{"charge": "+2", "formation_energy_eV": {"HSE06": -0.29, "HISS": -1.13}, "in_HSE06": {"net_spin_moment_mu_B": 0, "atoms": [{"atom": "Si169", "bonds_angstrom": {"O233": 1.616, "O190": 1.631, "O205": 1.658, "O192": 1.76}, "bond_angles_degrees": [83.6, 101.8, 110.2, 111.6, 119.4, 129.0], "iao_charge": 1.84, "iao_charge_in_the_clean_stack": 1.83}, {"atom": "Si171", "bonds_angstrom": {"O203": 1.566, "O184": 1.628, "O196": 1.628, "O224": 1.903}, "bond_angles_degrees": [101.7, 102.1, 111.7, 111.8, 112.8, 116.0], "iao_charge": 1.79, "iao_charge_in_the_clean_stack": 1.79}, {"atom": "Ga47", "bonds_angstrom": {"O125": 1.847, "O103": 1.85, "O116": 1.851, "O102": 1.921}, "bond_angles_degrees": [87.8, 96.2, 104.1, 104.6, 110.7, 150.3], "iao_charge": 1.13, "iao_charge_in_the_clean_stack": 1.12}, {"atom": "O144", "bonds_angstrom": {"Si181": 1.757, "Ga56": 1.884, "Ga57": 1.886}, "bond_angles_degrees": [111.3, 116.4, 127.1], "iao_charge": -0.78, "iao_charge_in_the_clean_stack": -0.75}, {"atom": "Ga58", "bonds_angstrom": {"O203": 1.799, "O138": 1.846, "O145": 1.849, "O149": 1.856}, "bond_angles_degrees": [95.6, 105.4, 105.6, 108.9, 116.0, 123.5], "iao_charge": 1.19, "iao_charge_in_the_clean_stack": 1.16}, {"atom": "O185", "bonds_angstrom": {"Si152": 1.605, "Ga57": 1.843}, "bond_angles_degrees": [130.5], "iao_charge": -0.85, "iao_charge_in_the_clean_stack": -0.83}, {"atom": "Ga59", "bonds_angstrom": {"O149": 1.799, "O137": 1.8, "O141": 1.82, "O104": 2.015}, "bond_angles_degrees": [86.6, 86.9, 115.2, 116.1, 116.8, 130.4], "iao_charge": 1.14, "iao_charge_in_the_clean_stack": 1.16}, {"atom": "O220", "bonds_angstrom": {"Si182": 1.627, "Si174": 1.633}, "bond_angles_degrees": [138.8], "iao_charge": -0.91, "iao_charge_in_the_clean_stack": -0.84}], "distances_across_the_defect_angstrom": {"Si169–Si171": 4.58}, "new_bonds_angstrom": {"Ga59–O104": 2.02, "O144–Si181": 1.76, "Si169–O192": 1.76, "Si171–O224": 1.9}, "broken_bonds_angstrom": {"Ga47–O144": 3.24, "Ga58–O185": 2.63, "Ga59–O220": 3.47}, "largest_move_of_a_host_atom_angstrom": {"within 5 Å": 1.44, "beyond": 0.97}, "included_correction_for_periodic_images_eV": 0.24, "near_atoms_angstrom": {"O190": [-0.8, 1.51, 1.16], "Si169": [0.73, 1.87, 0.74], "O205": [0.95, 1.78, -0.9], "O203": [-1.4, -1.19, -1.69], "O233": [1.77, 1.12, 1.72], "O232": [0.04, -2.19, 1.65], "O185": [1.41, -0.76, -2.33], "Si171": [-2.62, -0.87, -0.75], "O196": [-2.78, 0.72, -0.45], "O184": [-2.41, -1.48, 0.74], "Si166": [-2.48, 1.45, 0.99], "Si168": [-1.55, -2.53, 1.65], "Ga57": [1.3, 0.85, -3.21], "Ga58": [-0.99, -0.85, -3.4], "O200": [2.67, -2.16, 1.5], "O192": [1.49, 3.45, 0.55], "Si164": [1.38, -3.06, 1.9], "Si181": [1.92, 3.1, -1.31], "O145": [-0.45, 0.87, -3.78], "Si152": [2.38, -2.02, -2.58], "O144": [1.97, 2.61, -3.0], "O220": [-3.11, -3.23, -1.09], "O224": [-4.28, -1.29, -1.59], "O138": [0.08, -1.95, -4.43], "Si174": [-2.04, -4.38, -0.62], "O149": [-2.71, -1.1, -4.05], "Si182": [-4.71, -2.97, -1.04], "O125": [-1.04, 3.72, -4.39], "Ga59": [-3.28, -2.75, -4.51], "Ga56": [3.21, 3.49, -4.1], "O137": [-2.05, -4.06, -4.43], "O103": [0.08, 2.39, -6.27], "Ga47": [0.43, 4.02, -5.47], "O141": [-4.95, -3.22, -3.98], "O102": [2.32, 4.26, -5.69], "O104": [-4.16, -1.88, -6.11], "O116": [-0.65, -5.18, -6.45]}}, "change of HSE06's formation energy in a cell of twice the area, eV": 0.14, "higher_forms_without_the_electronic_search": {"HSE06": [{"eV_higher": 0.03, "net_spin_moment_mu_B": 0, "new_bonds_angstrom": {"Ga59–O104": 2.01, "Si169–O209": 1.83, "Si171–O224": 1.9}, "broken_bonds_angstrom": {"Ga58–O185": 2.51, "Ga59–O220": 3.41}}], "r²SCAN": [{"eV_higher": 0.05, "net_spin_moment_mu_B": 0, "new_bonds_angstrom": {"Ga59–O104": 2.03, "O144–Si181": 1.76, "Si169–O192": 1.76, "Si171–O224": 1.89}, "broken_bonds_angstrom": {"Ga47–O144": 3.2, "Ga58–O185": 2.61, "Ga59–O220": 3.41}}, {"eV_higher": 0.17, "net_spin_moment_mu_B": 0, "new_bonds_angstrom": {"Ga59–O104": 2.03, "Si169–O209": 1.86, "Si171–O220": 1.93}, "broken_bonds_angstrom": {"Ga59–O220": 3.73}}]}}, {"charge": "+1", "formation_energy_eV": {"HSE06": 3.83, "HISS": 3.6, "r²SCAN": 4.74}, "in_HSE06": {"net_spin_moment_mu_B": 1, "atoms": [{"atom": "Si169", "bonds_angstrom": {"O233": 1.605, "O205": 1.624, "O190": 1.63}, "bond_angles_degrees": [112.3, 112.8, 120.1], "iao_charge": 1.55, "iao_charge_in_the_clean_stack": 1.83}, {"atom": "Si171", "bonds_angstrom": {"O203": 1.537, "O184": 1.598, "O196": 1.606}, "bond_angles_degrees": [106.6, 118.4, 123.8], "iao_charge": 1.63, "iao_charge_in_the_clean_stack": 1.79}], "distances_across_the_defect_angstrom": {"Si169–Si171": 2.9}, "largest_move_of_a_host_atom_angstrom": {"within 5 Å": 0.22, "beyond": 0.12}, "hirshfeld_spins": {"Si169": 0.39, "Si171": 0.23, "O190": 0.1}, "hyperfine_couplings_MHz": [{"atom": "Si169", "isotope": "Si-29", "isotropic": -461.0, "principal_values": [-525.2, -429.5, -428.3]}, {"atom": "Si171", "isotope": "Si-29", "isotropic": -116.3, "principal_values": [-146.6, -101.3, -101.2]}, {"atom": "O205", "isotope": "O-17", "isotropic": -65.8, "principal_values": [-80.5, -58.7, -58.0]}, {"atom": "O190", "isotope": "O-17", "isotropic": -38.3, "principal_values": [-74.2, -20.7, -20.1]}], "localised_orbitals": [{"eV": 0.14, "spin": "up", "filling": 1.0, "share_on_the_near_atoms": 0.92, "largest_shares": {"Si169": 0.33, "Si171": 0.18, "O190": 0.11, "O203": 0.08}}, {"eV": 2.89, "spin": "down", "filling": 0.0, "share_on_the_near_atoms": 0.95, "largest_shares": {"Si169": 0.34, "Si171": 0.24, "O190": 0.09, "O203": 0.06}}], "included_correction_for_periodic_images_eV": 0.15, "near_atoms_angstrom": {"Si169": [0.34, 1.32, 0.87], "Si171": [-1.66, -0.37, -0.35], "O203": [-1.35, -1.14, -1.64], "O205": [0.79, 2.31, -0.34], "O190": [-1.05, 1.58, 1.68], "O184": [-2.07, -1.2, 0.95], "O233": [0.95, 1.85], "O196": [-2.51, 0.99, -0.31], "O232": [0.14, -2.25, 1.61], "O185": [1.05, -0.63, -2.59], "Si166": [-2.62, 1.69, 1.18], "Si168": [-1.45, -2.52, 1.69], "Ga58": [-0.91, -0.85, -3.44], "O200": [2.79, -2.09, 1.52], "Si164": [1.52, -3.01, 1.94], "Si152": [2.06, -1.92, -2.74], "Ga57": [1.16, 1.03, -3.64]}}, "change of HSE06's formation energy in a cell of twice the area, eV": 0.01, "higher_forms_without_the_electronic_search": {"r²SCAN": [{"eV_higher": 0.24, "net_spin_moment_mu_B": 1, "new_bonds_angstrom": {"Si169–O209": 1.81}}, {"eV_higher": 0.58, "net_spin_moment_mu_B": 1, "new_bonds_angstrom": {"Si171–O190": 1.89}}]}}, {"charge": "0", "formation_energy_eV": {"HSE06": 5.36, "HISS": 5.8, "r²SCAN": 5.54}, "in_HSE06": {"net_spin_moment_mu_B": 0, "atoms": [{"atom": "Si169", "bonds_angstrom": {"O233": 1.655, "O190": 1.676, "O205": 1.677, "Si171": 2.39}, "bond_angles_degrees": [84.7, 105.9, 106.6, 109.2, 115.3, 133.6], "iao_charge": 1.33, "iao_charge_in_the_clean_stack": 1.83}, {"atom": "Si171", "bonds_angstrom": {"O203": 1.58, "O184": 1.65, "O196": 1.66, "Si169": 2.39}, "bond_angles_degrees": [90.8, 99.5, 106.3, 108.9, 114.1, 132.0], "iao_charge": 1.4, "iao_charge_in_the_clean_stack": 1.79}], "distances_across_the_defect_angstrom": {"Si169–Si171": 2.39}, "new_bonds_angstrom": {"Si169–Si171": 2.39}, "largest_move_of_a_host_atom_angstrom": {"within 5 Å": 0.25, "beyond": 0.16}, "localised_orbitals": [{"eV": 0.83, "spin": "both", "filling": 1.0, "share_on_the_near_atoms": 0.94, "largest_shares": {"Si169": 0.27, "Si171": 0.21, "O203": 0.13, "O190": 0.12}}], "included_correction_for_periodic_images_eV": 0.0, "near_atoms_angstrom": {"Si169": [0.24, 1.16, 0.75], "Si171": [-1.38, -0.26, -0.28], "O203": [-1.35, -1.11, -1.62], "O205": [0.79, 2.27, -0.37], "O233": [1.51, 0.89, 1.78], "O184": [-2.02, -1.19, 0.92], "O190": [-1.04, 1.67, 1.7], "O196": [-2.49, 0.97, -0.29], "O232": [0.16, -2.3, 1.63], "O185": [1.09, -0.62, -2.58], "Si166": [-2.6, 1.68, 1.17], "Si168": [-1.45, -2.5, 1.66], "Ga58": [-0.94, -0.84, -3.37], "O200": [2.8, -2.09, 1.52], "Si164": [1.55, -3.02, 1.93], "Ga57": [1.15, 1.03, -3.61], "Si152": [2.08, -1.93, -2.72]}}, "change of HSE06's formation energy in a cell of twice the area, eV": 0.0}], "to_add_to_HSE06's_formation_energies_eV": {"with O from amorphous SiO₂ that is in equilibrium with the element Si": -4.29}, "agreement_of_the_functionals": {"formation_energies_of_one_sign": "2 of 3"}, "run_times": ["r²SCAN relaxation in our DFT code (249 atoms): 51 s on 16 vCPUs (AMD EPYC).", "search of the defect's forms with the learned potential PET-MAD, 2 runs (248 atoms): 231 to 253 s each on 16 vCPUs (Intel Xeon).", "r²SCAN single point with a search for lower states in our DFT code (249 atoms): 101 s on 16 vCPUs (AMD EPYC).", "r²SCAN rough single points on the proposed forms in our DFT code, 3 runs (248 atoms): 134 to 185 s each on 16 vCPUs (AMD EPYC 9755, Intel Xeon 6975P-C).", "r²SCAN relaxation in our DFT code, 14 runs (248 to 249 atoms): 11 to 25 s each on one H100.", "relaxations with a learned potential, and not DFT, 6 runs (248 atoms): 5 to 12 s each on one shared H100.", "r²SCAN single point with a search for lower states in our DFT code, 4 runs (248 atoms): 11 to 15 s each on one H100.", "HSE06 relaxation in our DFT code (249 atoms): 293 s on 16 vCPUs (AMD EPYC).", "HSE06 single point with a search for lower states in our DFT code (249 atoms): 37 s on one H200.", "HSE06 relaxation in our DFT code, 7 runs (248 to 497 atoms): 15 to 70 s each on one H100.", "HSE06 single point with a search for lower states in our DFT code, 5 runs (248 atoms): 35 to 168 s each on one H100.", "HISS single point with a search for lower states in our DFT code, 4 runs (248 to 249 atoms): 50 to 61 s each on one H100.", "TASK single point with a search for lower states in our DFT code, 3 runs (248 atoms): 12 to 16 s each on one H100.", "TASK single point with a search for lower states in our DFT code (249 atoms): 143 s on 16 vCPUs (AMD EPYC).", "HSE06 relaxation in our DFT code (498 atoms): 26 s on one H200."]}